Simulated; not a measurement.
{"formula": "Zr3Fe4Si4", "space_group": "Immm", "property": "relaxed structure and formation energy", "method": {"name": "r²SCAN", "program": "dft", "known_error": "On magnetic metals in our tests, it missed measured formation enthalpies by 0.08 eV per atom and volumes by 2% on average. Its competing phases and elements may have used one too. Put on one zero, their energies agreed within 0.13 meV per atom in nine of ten, but about one magnetic run in fifty ended in another state."}, "notes": ["A learned potential took the relaxation's first steps, and DFT finished it. No distortion of lower symmetry was looked for, except any that an order of spins or orbitals brings, so the crystal may be unstable against one.", "The hull is built from a list of measured and predicted phases of these elements, in the same method. Most of those were relaxed by a learned potential and then loosely by DFT, which in a few left the potential's cell as it was.", "In our tests the cohesive energies of 22 transition metals missed by 0.4 eV per atom on average, and a compound carries its elements' errors in proportion.", "The states at the Fermi level are averaged over about 0.1 eV.", "A label such as Zr1 counts that element's sites, in the structure's order.", "The formation energy is relative to ω-Zr (lower in r²SCAN than its usual form), ferromagnetic bcc Fe and diamond Si.", "Our list of phases has no other structure of this formula, so none was compared.", "r²SCAN puts the magnetic metals Cr, Fe and Co too low in energy beside many of their compounds, so one that has been made can seem unstable, most of all where that element is among its competing phases. In our tests, the formation energies of CoSb, Co₂P, Zr₂Co, HfCo₂, FeGe, FeSi and Cr₃Si lay about 0.1 to 0.2 eV per atom above measured ones, but those of Pt's alloys with Cr or Fe (CrPt₃, FePt, FePt₃ and Fe₃Pt) lay about as far below.", "r²SCAN can give a metal moments that are too large, or that the real one lacks, and can choose the wrong order."], "caution": "Some of these results are doubtful; see the notes after them.", "values": {"formation_energy_eV_per_atom": -0.622, "energy_above_hull_meV_per_atom": 19, "cohesive_energy_eV_per_atom": 5.57, "band_gap_eV": 0.0, "states_at_fermi_level_per_eV_per_atom": 0.48, "unenhanced_sommerfeld_coefficient_mJ_per_K2_per_mol_of_atoms": 1.14, "density_g_per_cm3": 6.24, "volume_Å3_per_atom": 14.74, "magnetic_order": "antiferromagnetic", "kind_of_order_is_decided_in_this_method": true, "net_moment_μB_per_formula_unit": 0.0, "dimensions_of_bonding": 3, "is_polar": false, "nearest_neighbours_Å": {"Fe–Si": 2.37, "Zr–Si": 2.77}, "neighbours": {"Zr1": "6 Si (4 at 2.80 and 2 at 2.82 Å), 8 Fe at 3.20 Å and 4 Zr at 3.63 Å", "Zr2": "6 Si (2 at 2.77 and 4 at 2.82 Å), 6 Fe (2 at 2.82 and 4 at 2.89 Å) and 3 Zr (1 at 3.22 and 2 at 3.63 Å) [2 more Si at 3.46 Å]", "Fe": "4 Si (3 at 2.37 and 1 at 2.44 Å), 3 Fe (1 at 2.41 and 2 at 2.87 Å) and 5 Zr (1 at 2.82, 2 at 2.89 and 2 at 3.20 Å)", "Si1": "2 Fe at 2.37 Å, 1 Si at 2.48 Å and 6 Zr (2 at 2.80 and 4 at 2.82 Å)", "Si2": "6 Fe (4 at 2.37 and 2 at 2.44 Å) and 3 Zr (2 at 2.77 and 1 at 2.82 Å)"}, "lowest_mixture_of_other_formulas": [{"formula": "ZrFeSi", "space_group": "Pnma", "share_of_atoms": 0.545, "formation_energy_eV_per_atom": -0.705, "structure_is_from": "the Materials Project"}, {"formula": "ZrFe2Si2", "space_group": "I4/mmm", "share_of_atoms": 0.455, "formation_energy_eV_per_atom": -0.563, "structure_is_from": "the Materials Project"}], "energy_above_that_mixture_meV_per_atom": 19}, "structure": {"cell": {"a": 3.907, "b": 6.494, "c": 12.787}, "sites": [["Zr", "2a", 0, 0, 0], ["Zr", "4j", 0.5, 0, 0.3739], ["Fe", "8l", 0, 0.3146, 0.3253], ["Si", "4h", 0, 0.1907, 0.5], ["Si", "4i", 0, 0, 0.2203]], "relaxed_in": "r²SCAN", "before_relaxation": {"source": "a calculated one from the Alexandria database", "space_group": "Immm", "cell": {"a": 3.851, "b": 6.495, "c": 12.777}, "sites": [["Zr", "2a", 0, 0, 0], ["Zr", "4j", 0.5, 0, 0.374], ["Fe", "8l", 0, 0.3083, 0.3234], ["Si", "4h", 0, 0.1949, 0.5], ["Si", "4i", 0, 0, 0.2182]]}}, "notes_on_the_results": {"notes": ["The relaxed crystal is itself among the listed phases, one from Alexandria.", "In its magnetic order, a distortion shifts atoms by up to 0.02 Å, which is averaged out in the structure that is given."]}, "run_times": {"relaxation_and_ground_state": ["The learned potential PET-OMat, first guess at the structure, which DFT may not use (11 atoms): 10 s on 4 vCPUs (AMD EPYC).", "r²SCAN single point, 9 runs (11 atoms): from 5 s (72 k-points, spin-polarised) to 66 s (240 k-points, spin-polarised, light settings) on 4 vCPUs, summing to 5.3 min.", "r²SCAN single point, 18 runs (spin-polarised): from 9 s (11 atoms, 288 k-points, light settings) to 54 s (22 atoms, 288 k-points) on 16 vCPUs (AMD EPYC), summing to 6.2 min.", "r²SCAN relaxation (11 atoms, 240 k-points, spin-polarised, 8 steps): 61 s on 4 vCPUs (Intel Xeon 6975P-C).", "r²SCAN relaxation, 3 runs (spin-polarised): from 28 s (11 atoms, 240 k-points, 7 steps) to 37 s (22 atoms, 5×5×5 k-mesh, 5 steps) on 16 vCPUs (AMD EPYC), summing to 1.7 min.", "r²SCAN single point with band energies (22 atoms, 288 k-points, bands at 241 k-points, spin-polarised): 1.7 min on 16 vCPUs (AMD EPYC).", "Together these used 3.0 vCPU-hours."]}}